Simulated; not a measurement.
{"material": "amorphous Al₀.₅Y₀.₅O₁.₀₉N₀.₂₇ on GaN", "family": "amorphous insulators on GaN and silicon carbide", "design": {"channel": "GaN", "host": "Y", "guest": "Al", "share": 0.5, "nitrogen": 0.2}, "what": "one periodic stack of amorphous Al₀.₅Y₀.₅O₁.₀₉N₀.₂₇ and GaN(0001), with two interfaces", "formula": "Al25Ga120Y25H18N136O60", "method": "Quenched from the melt with the learned potential PET-MAD, and partly relaxed in r²SCAN with the channel's inner planes held. The barriers use this stack's line-up, HSE06 edges for the channel, and dielectric-dependent PBE0 edges for the vibrating glass. The channel is two mirrored halves, whose backs are capped with hydrogen and face each other across a gap.", "check_against_measurements": {"summary": "Barriers for holes were compared with 18 photoemission values from three groups, mostly of simple oxides on GaN. A change of insulator within one group's values was 0.63 eV off, against 1.03 eV for predicting no change, but among the metal oxides alone it was hardly better than predicting no change. Barriers for electrons failed the same check (1.6 eV off, no better than no change), and oxynitrides, the interface's own dipole and the other properties are unchecked.", "properties": {"barrier for holes": {"bar": "missed, with an error in a change of 0.63 eV, where 0.5 was allowed and predicting no change gives 1.03", "least_change_taken_as_resolved": "0.65 eV"}}, "failed": {"barrier for electrons": "an error in a change of 1.63 eV, against a bar of 0.50 and 1.60 for predicting no change"}}, "known_limit": "Against 12 measured cases on GaN and SiC, ten of this method's conduction edges were within about 0.8 eV, as often high as low. MgO's was about 3 eV too low, and that of an oxide of Al and Ti 1.5 eV too high. So a change in the barrier for electrons between insulators was no better than predicting none.", "caveats": ["By our own rule, a cell is partly crystallised if its cations' strongest Bragg peak is over half a perfect crystal's. Glassy ones have 0.15 to 0.4 of it, and some lie between.", "The hybrid's gaps of these glasses can miss those of real films by about 2 eV either way. Silica's is 9.9 eV against a measured 8.9 (Afanas'ev and Stesmans, 2000), and MgO's barriers on GaN are 2.3 eV for holes and 0.1 for electrons, against a measured 1.2 and 2.8 (Supardan and colleagues, 2019)."], "against_photoemission": "This very pair wasn't compared. In the check's Al₂O₃ on GaN, the insulator's conduction edge over the channel's valence edge is 0.13 eV above the median of 3 series of measurements (whose values span 0.8 eV), and the barrier for holes is within 0.1 eV of the median of 2 series of measurements (whose values span 0.8 eV). In the check's Al₀.₆₄Ti₀.₃₆O₁.₆₈ on GaN, the insulator's conduction edge over the channel's valence edge is 1.55 eV above one group's measured value, and the barrier for holes is 0.66 eV above one group's measured value. Nitrogen moves the valence edge, and this design may miss by another amount.", "quench_ps": 13.8, "partly_crystallised": false, "strongest_bragg_peak_of_the_cations": 0.276, "barriers_ev": {"electrons": 1.467, "holes": 0.277}, "r2scan_gap_at_one_k_point_ev": 1.597, "largest_force_left_ev_angstrom": 0.105, "structure_from_learned_potential": {"lattice_angstrom": [[9.567, 5.524, 0.0], [-9.567, 5.524, 0.0], [0.0, 0.0, 47.011]], "sites_fractional": [["Ga", 0.9972, 0.4954, 0.5969], ["Ga", 0.1662, 0.8376, 0.5959], ["Ga", 0.9986, 0.0019, 0.594], ["Ga", 0.1668, 0.3351, 0.5963], ["Ga", 0.3329, 0.6725, 0.5996], ["Ga", 0.3353, 0.1727, 0.6006], ["Ga", 0.4993, 0.5081, 0.5954], ["Ga", 0.666, 0.8342, 0.5884], ["Ga", 0.5, 0.0041, 0.5973], ["Ga", 0.6698, 0.3387, 0.5993], ["Ga", 0.8366, 0.6667, 0.5958], ["Ga", 0.8315, 0.1713, 0.5972], ["N", 0.1653, 0.669, 0.5837], ["N", 0.3341, 0.0063, 0.584], ["N", 0.1681, 0.1681, 0.584], ["N", 0.3315, 0.5058, 0.583], ["N", 0.4986, 0.835, 0.5833], ["N", 0.5006, 0.338, 0.5845], ["N", 0.6725, 0.6706, 0.582], ["N", 0.8315, 0.0043, 0.5825], ["N", 0.6659, 0.1701, 0.5837], ["N", 0.8339, 0.5013, 0.5825], ["N", 0.9989, 0.8353, 0.5822], ["N", 0.9984, 0.3301, 0.5823], ["Ga", 0.1662, 0.6664, 0.5421], ["Ga", 0.3334, 0.0018, 0.5422], ["Ga", 0.1688, 0.168, 0.5419], ["Ga", 0.3327, 0.501, 0.5417], ["Ga", 0.4968, 0.8331, 0.5409], ["Ga", 0.5002, 0.3329, 0.5426], ["Ga", 0.6676, 0.665, 0.5401], ["Ga", 0.8349, 0.0029, 0.5403], ["Ga", 0.6667, 0.1678, 0.5421], ["Ga", 0.8333, 0.4992, 0.5415], ["Ga", 1.0, 0.8328, 0.541], ["Ga", 0.9999, 0.3332, 0.5413], ["N", 0.0, 0.5, 0.528], ["N", 0.1667, 0.8333, 0.528], ["N", 0.0, 0.0, 0.528], ["N", 0.1667, 0.3333, 0.528], ["N", 0.3333, 0.6667, 0.528], ["N", 0.3333, 0.1667, 0.528], ["N", 0.5, 0.5, 0.528], ["N", 0.6667, 0.8333, 0.528], ["N", 0.5, 0.0, 0.528], ["N", 0.6667, 0.3333, 0.528], ["N", 0.8333, 0.6667, 0.528], ["N", 0.8333, 0.1667, 0.528], ["Ga", 0.0, 0.5, 0.4863], ["Ga", 0.1667, 0.8333, 0.4863], ["Ga", 0.0, 0.0, 0.4863], ["Ga", 0.1667, 0.3333, 0.4863], ["Ga", 0.3333, 0.6667, 0.4863], ["Ga", 0.3333, 0.1667, 0.4863], ["Ga", 0.5, 0.5, 0.4863], ["Ga", 0.6667, 0.8333, 0.4863], ["Ga", 0.5, 0.0, 0.4863], ["Ga", 0.6667, 0.3333, 0.4863], ["Ga", 0.8333, 0.6667, 0.4863], ["Ga", 0.8333, 0.1667, 0.4863], ["N", 0.1667, 0.6667, 0.4727], ["N", 0.3333, 1.0, 0.4727], ["N", 0.1667, 0.1667, 0.4727], ["N", 0.3333, 0.5, 0.4727], ["N", 0.5, 0.8333, 0.4727], ["N", 0.5, 0.3333, 0.4727], ["N", 0.6667, 0.6667, 0.4727], ["N", 0.8333, 1.0, 0.4727], ["N", 0.6667, 0.1667, 0.4727], ["N", 0.8333, 0.5, 0.4727], ["N", 0.0, 0.8333, 0.4727], ["N", 1.0, 0.3333, 0.4727], ["Ga", 0.1667, 0.6667, 0.4311], ["Ga", 0.3333, 1.0, 0.4311], ["Ga", 0.1667, 0.1667, 0.4311], ["Ga", 0.3333, 0.5, 0.4311], ["Ga", 0.5, 0.8333, 0.4311], ["Ga", 0.5, 0.3333, 0.4311], ["Ga", 0.6667, 0.6667, 0.4311], ["Ga", 0.8333, 1.0, 0.4311], ["Ga", 0.6667, 0.1667, 0.4311], ["Ga", 0.8333, 0.5, 0.4311], ["Ga", 0.0, 0.8333, 0.4311], ["Ga", 1.0, 0.3333, 0.4311], ["N", 0.0, 0.5, 0.4175], ["N", 0.1667, 0.8333, 0.4175], ["N", 0.0, 0.0, 0.4175], ["N", 0.1667, 0.3333, 0.4175], ["N", 0.3333, 0.6667, 0.4175], ["N", 0.3333, 0.1667, 0.4175], ["N", 0.5, 0.5, 0.4175], ["N", 0.6667, 0.8333, 0.4175], ["N", 0.5, 0.0, 0.4175], ["N", 0.6667, 0.3333, 0.4175], ["N", 0.8333, 0.6667, 0.4175], ["N", 0.8333, 0.1667, 0.4175], ["Ga", 0.0, 0.5, 0.3758], ["Ga", 0.1667, 0.8333, 0.3758], ["Ga", 0.0, 0.0, 0.3758], ["Ga", 0.1667, 0.3333, 0.3758], ["Ga", 0.3333, 0.6667, 0.3758], ["Ga", 0.3333, 0.1667, 0.3758], ["Ga", 0.5, 0.5, 0.3758], ["Ga", 0.6667, 0.8333, 0.3758], ["Ga", 0.5, 0.0, 0.3758], ["Ga", 0.6667, 0.3333, 0.3758], ["Ga", 0.8333, 0.6667, 0.3758], ["Ga", 0.8333, 0.1667, 0.3758], ["N", 0.1667, 0.6667, 0.3622], ["N", 0.3333, 1.0, 0.3622], ["N", 0.1667, 0.1667, 0.3622], ["N", 0.3333, 0.5, 0.3622], ["N", 0.5, 0.8333, 0.3622], ["N", 0.5, 0.3333, 0.3622], ["N", 0.6667, 0.6667, 0.3622], ["N", 0.8333, 1.0, 0.3622], ["N", 0.6667, 0.1667, 0.3622], ["N", 0.8333, 0.5, 0.3622], ["N", 0.0, 0.8333, 0.3622], ["N", 1.0, 0.3333, 0.3622], ["H", 0.3333, 1.0, 0.3405], ["H", 0.1667, 0.1667, 0.3405], ["H", 0.3333, 0.5, 0.3405], ["H", 0.5, 0.8333, 0.3405], ["H", 0.6667, 0.6667, 0.3405], ["H", 0.6667, 0.1667, 0.3405], ["H", 0.8333, 0.5, 0.3405], ["H", 0.0, 0.8333, 0.3405], ["H", 1.0, 0.3333, 0.3405], ["Ga", 0.0014, 0.5009, 0.0011], ["Ga", 0.1779, 0.8299, 0.0003], ["Ga", 0.0045, 0.0028, 0.999], ["Ga", 0.1635, 0.3352, 0.9963], ["Ga", 0.3447, 0.6702, 0.0019], ["Ga", 0.3357, 0.173, 0.0014], ["Ga", 0.5065, 0.4989, 0.9997], ["Ga", 0.6707, 0.8395, 0.0066], ["Ga", 0.5075, 0.0124, 0.9971], ["Ga", 0.6748, 0.3379, 0.9992], ["Ga", 0.8405, 0.6727, 0.9985], ["Ga", 0.835, 0.1638, 0.999], ["N", 0.1733, 0.6645, 0.014], ["N", 0.3381, 0.0031, 0.0129], ["N", 0.1665, 0.1716, 0.0132], ["N", 0.3372, 0.4984, 0.0129], ["N", 0.5064, 0.8455, 0.0139], ["N", 0.5068, 0.3349, 0.0142], ["N", 0.6719, 0.671, 0.0128], ["N", 0.8405, 0.0004, 0.0148], ["N", 0.6707, 0.17, 0.0138], ["N", 0.8374, 0.5071, 0.014], ["N", 0.0099, 0.8363, 0.012], ["N", 0.9994, 0.3333, 0.0134], ["Ga", 0.1669, 0.6661, 0.0556], ["Ga", 0.3347, 0.0007, 0.0548], ["Ga", 0.1664, 0.168, 0.0547], ["Ga", 0.3329, 0.4981, 0.0546], ["Ga", 0.4998, 0.8359, 0.056], ["Ga", 0.5014, 0.3333, 0.0553], ["Ga", 0.6674, 0.6655, 0.0555], ["Ga", 0.8361, 0.0021, 0.0562], ["Ga", 0.667, 0.167, 0.0547], ["Ga", 0.8334, 0.5004, 0.0552], ["Ga", 0.0014, 0.8339, 0.0545], ["Ga", 0.0003, 0.333, 0.0547], ["N", 0.0, 0.5, 0.0689], ["N", 0.1667, 0.8333, 0.0689], ["N", 0.0, 0.0, 0.0689], ["N", 0.1667, 0.3333, 0.0689], ["N", 0.3333, 0.6667, 0.0689], ["N", 0.3333, 0.1667, 0.0689], ["N", 0.5, 0.5, 0.0689], ["N", 0.6667, 0.8333, 0.0689], ["N", 0.5, 0.0, 0.0689], ["N", 0.6667, 0.3333, 0.0689], ["N", 0.8333, 0.6667, 0.0689], ["N", 0.8333, 0.1667, 0.0689], ["Ga", 0.0, 0.5, 0.1105], ["Ga", 0.1667, 0.8333, 0.1105], ["Ga", 0.0, 0.0, 0.1105], ["Ga", 0.1667, 0.3333, 0.1105], ["Ga", 0.3333, 0.6667, 0.1105], ["Ga", 0.3333, 0.1667, 0.1105], ["Ga", 0.5, 0.5, 0.1105], ["Ga", 0.6667, 0.8333, 0.1105], ["Ga", 0.5, 0.0, 0.1105], ["Ga", 0.6667, 0.3333, 0.1105], ["Ga", 0.8333, 0.6667, 0.1105], ["Ga", 0.8333, 0.1667, 0.1105], ["N", 0.1667, 0.6667, 0.1241], ["N", 0.3333, 1.0, 0.1241], ["N", 0.1667, 0.1667, 0.1241], ["N", 0.3333, 0.5, 0.1241], ["N", 0.5, 0.8333, 0.1241], ["N", 0.5, 0.3333, 0.1241], ["N", 0.6667, 0.6667, 0.1241], ["N", 0.8333, 1.0, 0.1241], ["N", 0.6667, 0.1667, 0.1241], ["N", 0.8333, 0.5, 0.1241], ["N", 0.0, 0.8333, 0.1241], ["N", 1.0, 0.3333, 0.1241], ["Ga", 0.1667, 0.6667, 0.1657], ["Ga", 0.3333, 1.0, 0.1657], ["Ga", 0.1667, 0.1667, 0.1657], ["Ga", 0.3333, 0.5, 0.1657], ["Ga", 0.5, 0.8333, 0.1657], ["Ga", 0.5, 0.3333, 0.1657], ["Ga", 0.6667, 0.6667, 0.1657], ["Ga", 0.8333, 1.0, 0.1657], ["Ga", 0.6667, 0.1667, 0.1657], ["Ga", 0.8333, 0.5, 0.1657], ["Ga", 0.0, 0.8333, 0.1657], ["Ga", 1.0, 0.3333, 0.1657], ["N", 0.0, 0.5, 0.1794], ["N", 0.1667, 0.8333, 0.1794], ["N", 0.0, 0.0, 0.1794], ["N", 0.1667, 0.3333, 0.1794], ["N", 0.3333, 0.6667, 0.1794], ["N", 0.3333, 0.1667, 0.1794], ["N", 0.5, 0.5, 0.1794], ["N", 0.6667, 0.8333, 0.1794], ["N", 0.5, 0.0, 0.1794], ["N", 0.6667, 0.3333, 0.1794], ["N", 0.8333, 0.6667, 0.1794], ["N", 0.8333, 0.1667, 0.1794], ["Ga", 0.0, 0.5, 0.221], ["Ga", 0.1667, 0.8333, 0.221], ["Ga", 0.0, 0.0, 0.221], ["Ga", 0.1667, 0.3333, 0.221], ["Ga", 0.3333, 0.6667, 0.221], ["Ga", 0.3333, 0.1667, 0.221], ["Ga", 0.5, 0.5, 0.221], ["Ga", 0.6667, 0.8333, 0.221], ["Ga", 0.5, 0.0, 0.221], ["Ga", 0.6667, 0.3333, 0.221], ["Ga", 0.8333, 0.6667, 0.221], ["Ga", 0.8333, 0.1667, 0.221], ["N", 0.1667, 0.6667, 0.2346], ["N", 0.3333, 1.0, 0.2346], ["N", 0.1667, 0.1667, 0.2346], ["N", 0.3333, 0.5, 0.2346], ["N", 0.5, 0.8333, 0.2346], ["N", 0.5, 0.3333, 0.2346], ["N", 0.6667, 0.6667, 0.2346], ["N", 0.8333, 1.0, 0.2346], ["N", 0.6667, 0.1667, 0.2346], ["N", 0.8333, 0.5, 0.2346], ["N", 0.0, 0.8333, 0.2346], ["N", 1.0, 0.3333, 0.2346], ["H", 0.3333, 1.0, 0.2563], ["H", 0.1667, 0.1667, 0.2563], ["H", 0.3333, 0.5, 0.2563], ["H", 0.5, 0.8333, 0.2563], ["H", 0.6667, 0.6667, 0.2563], ["H", 0.6667, 0.1667, 0.2563], ["H", 0.8333, 0.5, 0.2563], ["H", 0.0, 0.8333, 0.2563], ["H", 1.0, 0.3333, 0.2563], ["N", 0.8087, 0.1194, 0.9607], ["Y", 0.1797, 0.9828, 0.9419], ["Y", 0.7954, 0.761, 0.7063], ["O", 0.6404, 0.6308, 0.7501], ["Al", 0.4853, 0.0295, 0.9195], ["O", 0.0055, 0.9998, 0.9593], ["O", 0.3625, 0.4028, 0.6844], ["Y", 0.3262, 0.7702, 0.7394], ["O", 0.1908, 0.7865, 0.8636], ["N", 0.9909, 0.468, 0.6368], ["O", 0.4681, 0.7969, 0.7762], ["O", 0.7146, 0.7451, 0.8787], ["O", 0.8796, 0.5431, 0.6887], ["Al", 0.4734, 0.2731, 0.8266], ["Al", 0.3027, 0.7487, 0.9407], ["Y", 0.4353, 0.1564, 0.7263], ["Al", 0.9471, 0.299, 0.6653], ["O", 0.8932, 0.6943, 0.8258], ["Y", 0.3165, 0.7014, 0.8766], ["Y", 0.7313, 0.2762, 0.7944], ["N", 0.5071, 0.8714, 0.8429], ["Y", 0.2283, 0.9946, 0.8707], ["O", 0.4029, 0.3907, 0.908], ["O", 0.2195, 0.8265, 0.9604], ["O", 0.2865, 0.972, 0.7571], ["O", 0.9721, 0.1481, 0.6776], ["O", 0.4197, 0.8563, 0.9126], ["Al", 0.8413, 0.5113, 0.946], ["O", 0.2321, 0.1315, 0.7159], ["O", 0.9515, 0.5116, 0.7918], ["Al", 0.0358, 0.1453, 0.8529], ["Al", 0.3299, 0.3568, 0.8743], ["Al", 0.1618, 0.4455, 0.8381], ["O", 0.821, 0.535, 0.9091], ["O", 0.7113, 0.868, 0.668], ["O", 0.7144, 0.1715, 0.8375], ["N", 0.103, 0.5596, 0.7362], ["N", 0.7779, 0.4105, 0.7472], ["N", 0.3211, 0.6784, 0.6402], ["Al", 0.4495, 0.7394, 0.8132], ["Al", 0.0247, 0.6431, 0.7136], ["Al", 0.8543, 0.0159, 0.6547], ["N", 0.5911, 0.6859, 0.8123], ["O", 0.4266, 0.367, 0.7382], ["O", 0.4692, 0.3902, 0.8517], ["Al", 0.766, 0.3792, 0.7095], ["Y", 0.4793, 0.4671, 0.7826], ["Al", 0.3181, 0.0417, 0.7931], ["Y", 0.9089, 0.1623, 0.7262], ["O", 0.4549, 0.0089, 0.6976], ["O", 0.1524, 0.8654, 0.635], ["O", 0.5903, 0.3027, 0.6953], ["Y", 0.688, 0.8218, 0.7711], ["N", 0.0936, 0.2718, 0.8249], ["O", 0.8479, 0.668, 0.9588], ["O", 0.9452, 0.9738, 0.837], ["Y", 0.8475, 0.7395, 0.9133], ["Y", 0.0778, 0.9451, 0.7426], ["O", 0.3947, 0.6994, 0.9642], ["O", 0.4917, 0.9928, 0.636], ["Al", 0.1691, 0.5089, 0.6467], ["O", 0.2648, 0.6193, 0.8217], ["O", 0.5016, 0.0829, 0.7977], ["O", 0.1099, 0.4454, 0.6806], ["O", 0.8976, 0.1214, 0.8771], ["Y", 0.9752, 0.1542, 0.9333], ["O", 0.9953, 0.5217, 0.9613], ["Al", 0.9582, 0.4371, 0.7587], ["Y", 0.0735, 0.6564, 0.8277], ["Y", 0.8148, 0.5964, 0.7748], ["Al", 0.0728, 0.4556, 0.9377], ["O", 0.8202, 0.9361, 0.7323], ["N", 0.2182, 0.5937, 0.9187], ["O", 0.189, 0.1795, 0.872], ["N", 0.8178, 0.257, 0.6942], ["O", 0.1021, 0.1306, 0.7645], ["O", 0.87, 0.6699, 0.6363], ["Y", 0.3072, 0.8621, 0.6635], ["Y", 0.1922, 0.2102, 0.6726], ["O", 0.9058, 0.8446, 0.7801], ["Y", 0.4998, 0.307, 0.9358], ["O", 0.823, 0.1465, 0.6374], ["O", 0.9918, 0.8816, 0.6843], ["O", 0.9626, 0.9726, 0.6333], ["O", 0.3411, 0.2025, 0.64], ["Al", 0.7123, 0.1948, 0.9461], ["N", 0.6995, 0.3458, 0.959], ["N", 0.6369, 0.4142, 0.8069], ["O", 0.0206, 0.4658, 0.8521], ["O", 0.5244, 0.0561, 0.9571], ["O", 0.136, 0.3127, 0.7213], ["O", 0.5168, 0.4871, 0.961], ["O", 0.8902, 0.2552, 0.7656], ["O", 0.1864, 0.7776, 0.7018], ["Al", 0.8603, 0.5085, 0.6503], ["O", 0.3272, 0.1782, 0.9624], ["O", 0.4361, 0.1199, 0.848], ["O", 0.2818, 0.4821, 0.8664], ["N", 0.6905, 0.3571, 0.6389], ["O", 0.2621, 0.3933, 0.7735], ["O", 0.0529, 0.9032, 0.9036], ["O", 0.1624, 0.3479, 0.6354], ["Al", 0.533, 0.0437, 0.834], ["Y", 0.5299, 0.3999, 0.6588], ["Y", 0.3529, 0.5056, 0.9388], ["Al", 0.4671, 0.5117, 0.7149], ["Al", 0.1789, 0.2415, 0.7958], ["Y", 0.5021, 0.6847, 0.6658], ["O", 0.6111, 0.5863, 0.6904], ["Al", 0.1938, 0.4903, 0.7137], ["Y", 0.8418, 0.2965, 0.8768], ["O", 0.9338, 0.3266, 0.918], ["O", 0.6501, 0.1661, 0.9092], ["Y", 0.6701, 0.5862, 0.8431], ["O", 0.1607, 0.9129, 0.8122], ["O", 0.36, 0.0773, 0.9106], ["O", 0.9433, 0.7178, 0.7345], ["Al", 0.9805, 0.8712, 0.8139], ["Al", 0.2365, 0.272, 0.7433], ["N", 0.3857, 0.6281, 0.7134], ["Y", 0.6273, 0.1539, 0.6663], ["Al", 0.9948, 0.8419, 0.6491], ["O", 0.527, 0.5616, 0.6327], ["N", 0.1442, 0.3505, 0.9563], ["Y", 0.7267, 0.919, 0.8558], ["N", 0.3345, 0.2149, 0.7993]]}, "structure_after_r2scan": {"lattice_angstrom": [[9.567, 5.524, 0.0], [-9.567, 5.524, 0.0], [0.0, 0.0, 47.011]], "sites_fractional": [["Ga", 0.9941, 0.4917, 0.5975], ["Ga", 0.164, 0.8347, 0.5962], ["Ga", 0.9959, 0.9982, 0.5944], ["Ga", 0.1643, 0.3315, 0.5965], ["Ga", 0.3298, 0.668, 0.6002], ["Ga", 0.3319, 0.1691, 0.6011], ["Ga", 0.4969, 0.5044, 0.5961], ["Ga", 0.6639, 0.8312, 0.5895], ["Ga", 0.4968, 0.0001, 0.5976], ["Ga", 0.6666, 0.3349, 0.5997], ["Ga", 0.8342, 0.663, 0.5963], ["Ga", 0.8292, 0.1679, 0.5976], ["N", 0.1628, 0.666, 0.584], ["N", 0.3314, 0.0034, 0.5841], ["N", 0.1653, 0.1645, 0.584], ["N", 0.3295, 0.5024, 0.5832], ["N", 0.4963, 0.8315, 0.5836], ["N", 0.4976, 0.3345, 0.5847], ["N", 0.6703, 0.6675, 0.5824], ["N", 0.8296, 0.0014, 0.5826], ["N", 0.6636, 0.1665, 0.5839], ["N", 0.8316, 0.4982, 0.5827], ["N", 0.9965, 0.832, 0.5824], ["N", 0.996, 0.3274, 0.5825], ["Ga", 0.1659, 0.6661, 0.5425], ["Ga", 0.333, 0.0016, 0.5424], ["Ga", 0.1684, 0.1676, 0.5421], ["Ga", 0.3325, 0.5008, 0.542], ["Ga", 0.4967, 0.8328, 0.5413], ["Ga", 0.4998, 0.3325, 0.5429], ["Ga", 0.6675, 0.6649, 0.5406], ["Ga", 0.8343, 0.0024, 0.5406], ["Ga", 0.6664, 0.1674, 0.5424], ["Ga", 0.8331, 0.4989, 0.5418], ["Ga", 0.9997, 0.8324, 0.5412], ["Ga", 0.9997, 0.3329, 0.5416], ["N", 0.0, 0.5, 0.528], ["N", 0.1667, 0.8333, 0.528], ["N", 0.0, 0.0, 0.528], ["N", 0.1667, 0.3333, 0.528], ["N", 0.3333, 0.6667, 0.528], ["N", 0.3333, 0.1667, 0.528], ["N", 0.5, 0.5, 0.528], ["N", 0.6667, 0.8333, 0.528], ["N", 0.5, 0.0, 0.528], ["N", 0.6667, 0.3333, 0.528], ["N", 0.8333, 0.6667, 0.528], ["N", 0.8333, 0.1667, 0.528], ["Ga", 0.0, 0.5, 0.4863], ["Ga", 0.1667, 0.8333, 0.4863], ["Ga", 0.0, 0.0, 0.4863], ["Ga", 0.1667, 0.3333, 0.4863], ["Ga", 0.3333, 0.6667, 0.4863], ["Ga", 0.3333, 0.1667, 0.4863], ["Ga", 0.5, 0.5, 0.4863], ["Ga", 0.6667, 0.8333, 0.4863], ["Ga", 0.5, 0.0, 0.4863], ["Ga", 0.6667, 0.3333, 0.4863], ["Ga", 0.8333, 0.6667, 0.4863], ["Ga", 0.8333, 0.1667, 0.4863], ["N", 0.1667, 0.6667, 0.4727], ["N", 0.3333, 1.0, 0.4727], ["N", 0.1667, 0.1667, 0.4727], ["N", 0.3333, 0.5, 0.4727], ["N", 0.5, 0.8333, 0.4727], ["N", 0.5, 0.3333, 0.4727], ["N", 0.6667, 0.6667, 0.4727], ["N", 0.8333, 1.0, 0.4727], ["N", 0.6667, 0.1667, 0.4727], ["N", 0.8333, 0.5, 0.4727], ["N", 0.0, 0.8333, 0.4727], ["N", 1.0, 0.3333, 0.4727], ["Ga", 0.1667, 0.6667, 0.4311], ["Ga", 0.3333, 1.0, 0.4311], ["Ga", 0.1667, 0.1667, 0.4311], ["Ga", 0.3333, 0.5, 0.4311], ["Ga", 0.5, 0.8333, 0.4311], ["Ga", 0.5, 0.3333, 0.4311], ["Ga", 0.6667, 0.6667, 0.4311], ["Ga", 0.8333, 1.0, 0.4311], ["Ga", 0.6667, 0.1667, 0.4311], ["Ga", 0.8333, 0.5, 0.4311], ["Ga", 0.0, 0.8333, 0.4311], ["Ga", 1.0, 0.3333, 0.4311], ["N", 0.0, 0.5, 0.4175], ["N", 0.1667, 0.8333, 0.4175], ["N", 0.0, 0.0, 0.4175], ["N", 0.1667, 0.3333, 0.4175], ["N", 0.3333, 0.6667, 0.4175], ["N", 0.3333, 0.1667, 0.4175], ["N", 0.5, 0.5, 0.4175], ["N", 0.6667, 0.8333, 0.4175], ["N", 0.5, 0.0, 0.4175], ["N", 0.6667, 0.3333, 0.4175], ["N", 0.8333, 0.6667, 0.4175], ["N", 0.8333, 0.1667, 0.4175], ["Ga", 0.0, 0.5, 0.3758], ["Ga", 0.1667, 0.8333, 0.3758], ["Ga", 0.0, 0.0, 0.3758], ["Ga", 0.1667, 0.3333, 0.3758], ["Ga", 0.3333, 0.6667, 0.3758], ["Ga", 0.3333, 0.1667, 0.3758], ["Ga", 0.5, 0.5, 0.3758], ["Ga", 0.6667, 0.8333, 0.3758], ["Ga", 0.5, 0.0, 0.3758], ["Ga", 0.6667, 0.3333, 0.3758], ["Ga", 0.8333, 0.6667, 0.3758], ["Ga", 0.8333, 0.1667, 0.3758], ["N", 0.1667, 0.6667, 0.3622], ["N", 0.3333, 1.0, 0.3622], ["N", 0.1667, 0.1667, 0.3622], ["N", 0.3333, 0.5, 0.3622], ["N", 0.5, 0.8333, 0.3622], ["N", 0.5, 0.3333, 0.3622], ["N", 0.6667, 0.6667, 0.3622], ["N", 0.8333, 1.0, 0.3622], ["N", 0.6667, 0.1667, 0.3622], ["N", 0.8333, 0.5, 0.3622], ["N", 0.0, 0.8333, 0.3622], ["N", 1.0, 0.3333, 0.3622], ["H", 0.3333, 1.0, 0.3405], ["H", 0.1667, 0.1667, 0.3405], ["H", 0.3333, 0.5, 0.3405], ["H", 0.5, 0.8333, 0.3405], ["H", 0.6667, 0.6667, 0.3405], ["H", 0.6667, 0.1667, 0.3405], ["H", 0.8333, 0.5, 0.3405], ["H", 0.0, 0.8333, 0.3405], ["H", 1.0, 0.3333, 0.3405], ["Ga", 0.9983, 0.4986, 0.0012], ["Ga", 0.1761, 0.8268, 0.0003], ["Ga", 0.0027, 0.0005, 0.9993], ["Ga", 0.1596, 0.3315, 0.9963], ["Ga", 0.3423, 0.6673, 0.0017], ["Ga", 0.3334, 0.17, 0.0015], ["Ga", 0.5035, 0.4962, 0.9993], ["Ga", 0.6694, 0.8392, 0.0053], ["Ga", 0.5056, 0.0102, 0.9967], ["Ga", 0.6722, 0.3342, 0.9989], ["Ga", 0.838, 0.6705, 0.9985], ["Ga", 0.831, 0.1595, 0.9988], ["N", 0.1711, 0.6616, 0.0141], ["N", 0.3364, 0.0004, 0.0129], ["N", 0.165, 0.1695, 0.0134], ["N", 0.3347, 0.4956, 0.0129], ["N", 0.5043, 0.8429, 0.0136], ["N", 0.5049, 0.3328, 0.014], ["N", 0.6694, 0.6696, 0.0125], ["N", 0.8392, 0.9982, 0.015], ["N", 0.6682, 0.1672, 0.0138], ["N", 0.8348, 0.5047, 0.014], ["N", 0.0083, 0.8338, 0.0121], ["N", 0.9961, 0.3308, 0.0133], ["Ga", 0.1667, 0.6657, 0.0555], ["Ga", 0.3346, 0.0004, 0.0547], ["Ga", 0.1662, 0.168, 0.0547], ["Ga", 0.3325, 0.4977, 0.0544], ["Ga", 0.4998, 0.8359, 0.0556], ["Ga", 0.5013, 0.3332, 0.0551], ["Ga", 0.667, 0.6657, 0.0551], ["Ga", 0.8356, 0.0016, 0.056], ["Ga", 0.6666, 0.1667, 0.0546], ["Ga", 0.8329, 0.5, 0.055], ["Ga", 0.0012, 0.8336, 0.0544], ["Ga", 0.9998, 0.3327, 0.0546], ["N", 0.0, 0.5, 0.0689], ["N", 0.1667, 0.8333, 0.0689], ["N", 0.0, 0.0, 0.0689], ["N", 0.1667, 0.3333, 0.0689], ["N", 0.3333, 0.6667, 0.0689], ["N", 0.3333, 0.1667, 0.0689], ["N", 0.5, 0.5, 0.0689], ["N", 0.6667, 0.8333, 0.0689], ["N", 0.5, 0.0, 0.0689], ["N", 0.6667, 0.3333, 0.0689], ["N", 0.8333, 0.6667, 0.0689], ["N", 0.8333, 0.1667, 0.0689], ["Ga", 0.0, 0.5, 0.1105], ["Ga", 0.1667, 0.8333, 0.1105], ["Ga", 0.0, 0.0, 0.1105], ["Ga", 0.1667, 0.3333, 0.1105], ["Ga", 0.3333, 0.6667, 0.1105], ["Ga", 0.3333, 0.1667, 0.1105], ["Ga", 0.5, 0.5, 0.1105], ["Ga", 0.6667, 0.8333, 0.1105], ["Ga", 0.5, 0.0, 0.1105], ["Ga", 0.6667, 0.3333, 0.1105], ["Ga", 0.8333, 0.6667, 0.1105], ["Ga", 0.8333, 0.1667, 0.1105], ["N", 0.1667, 0.6667, 0.1241], ["N", 0.3333, 1.0, 0.1241], ["N", 0.1667, 0.1667, 0.1241], ["N", 0.3333, 0.5, 0.1241], ["N", 0.5, 0.8333, 0.1241], ["N", 0.5, 0.3333, 0.1241], ["N", 0.6667, 0.6667, 0.1241], ["N", 0.8333, 1.0, 0.1241], ["N", 0.6667, 0.1667, 0.1241], ["N", 0.8333, 0.5, 0.1241], ["N", 0.0, 0.8333, 0.1241], ["N", 1.0, 0.3333, 0.1241], ["Ga", 0.1667, 0.6667, 0.1657], ["Ga", 0.3333, 1.0, 0.1657], ["Ga", 0.1667, 0.1667, 0.1657], ["Ga", 0.3333, 0.5, 0.1657], ["Ga", 0.5, 0.8333, 0.1657], ["Ga", 0.5, 0.3333, 0.1657], ["Ga", 0.6667, 0.6667, 0.1657], ["Ga", 0.8333, 1.0, 0.1657], ["Ga", 0.6667, 0.1667, 0.1657], ["Ga", 0.8333, 0.5, 0.1657], ["Ga", 0.0, 0.8333, 0.1657], ["Ga", 1.0, 0.3333, 0.1657], ["N", 0.0, 0.5, 0.1794], ["N", 0.1667, 0.8333, 0.1794], ["N", 0.0, 0.0, 0.1794], ["N", 0.1667, 0.3333, 0.1794], ["N", 0.3333, 0.6667, 0.1794], ["N", 0.3333, 0.1667, 0.1794], ["N", 0.5, 0.5, 0.1794], ["N", 0.6667, 0.8333, 0.1794], ["N", 0.5, 0.0, 0.1794], ["N", 0.6667, 0.3333, 0.1794], ["N", 0.8333, 0.6667, 0.1794], ["N", 0.8333, 0.1667, 0.1794], ["Ga", 0.0, 0.5, 0.221], ["Ga", 0.1667, 0.8333, 0.221], ["Ga", 0.0, 0.0, 0.221], ["Ga", 0.1667, 0.3333, 0.221], ["Ga", 0.3333, 0.6667, 0.221], ["Ga", 0.3333, 0.1667, 0.221], ["Ga", 0.5, 0.5, 0.221], ["Ga", 0.6667, 0.8333, 0.221], ["Ga", 0.5, 0.0, 0.221], ["Ga", 0.6667, 0.3333, 0.221], ["Ga", 0.8333, 0.6667, 0.221], ["Ga", 0.8333, 0.1667, 0.221], ["N", 0.1667, 0.6667, 0.2346], ["N", 0.3333, 1.0, 0.2346], ["N", 0.1667, 0.1667, 0.2346], ["N", 0.3333, 0.5, 0.2346], ["N", 0.5, 0.8333, 0.2346], ["N", 0.5, 0.3333, 0.2346], ["N", 0.6667, 0.6667, 0.2346], ["N", 0.8333, 1.0, 0.2346], ["N", 0.6667, 0.1667, 0.2346], ["N", 0.8333, 0.5, 0.2346], ["N", 0.0, 0.8333, 0.2346], ["N", 1.0, 0.3333, 0.2346], ["H", 0.3333, 1.0, 0.2563], ["H", 0.1667, 0.1667, 0.2563], ["H", 0.3333, 0.5, 0.2563], ["H", 0.5, 0.8333, 0.2563], ["H", 0.6667, 0.6667, 0.2563], ["H", 0.6667, 0.1667, 0.2563], ["H", 0.8333, 0.5, 0.2563], ["H", 0.0, 0.8333, 0.2563], ["H", 1.0, 0.3333, 0.2563], ["N", 0.799, 0.1056, 0.961], ["Y", 0.1729, 0.975, 0.9418], ["Y", 0.7891, 0.7508, 0.7059], ["O", 0.6146, 0.6091, 0.7487], ["Al", 0.4776, 0.0189, 0.9199], ["O", 0.0016, 0.996, 0.9599], ["O", 0.3581, 0.3949, 0.6863], ["Y", 0.3151, 0.7561, 0.7399], ["O", 0.1786, 0.7731, 0.8641], ["N", 0.9843, 0.4601, 0.6374], ["O", 0.4556, 0.7838, 0.7768], ["O", 0.7022, 0.7356, 0.8789], ["O", 0.87, 0.531, 0.6892], ["Al", 0.4634, 0.2571, 0.8274], ["Al", 0.2906, 0.7366, 0.9405], ["Y", 0.4248, 0.1444, 0.7266], ["Al", 0.9387, 0.2879, 0.666], ["O", 0.88, 0.6792, 0.8268], ["Y", 0.3041, 0.6877, 0.8765], ["Y", 0.7203, 0.261, 0.795], ["N", 0.4957, 0.8547, 0.843], ["Y", 0.2194, 0.9821, 0.871], ["O", 0.3923, 0.3783, 0.9081], ["O", 0.2132, 0.8194, 0.9606], ["O", 0.2752, 0.9597, 0.7574], ["O", 0.9628, 0.1365, 0.678], ["O", 0.4079, 0.8448, 0.9128], ["Al", 0.8344, 0.5065, 0.946], ["O", 0.2206, 0.1181, 0.7163], ["O", 0.9405, 0.4994, 0.7919], ["Al", 0.0259, 0.1292, 0.8537], ["Al", 0.319, 0.3429, 0.8744], ["Al", 0.1485, 0.4303, 0.8384], ["O", 0.8112, 0.5299, 0.9094], ["O", 0.7024, 0.8569, 0.668], ["O", 0.7043, 0.1497, 0.838], ["N", 0.092, 0.5453, 0.7364], ["N", 0.7648, 0.3944, 0.7478], ["N", 0.3147, 0.6686, 0.6407], ["Al", 0.4369, 0.7229, 0.8135], ["Al", 0.0151, 0.6306, 0.714], ["Al", 0.8463, 0.0059, 0.6549], ["N", 0.5751, 0.6659, 0.8119], ["O", 0.415, 0.3491, 0.7393], ["O", 0.4587, 0.3757, 0.8521], ["Al", 0.7559, 0.367, 0.71], ["Y", 0.4632, 0.4467, 0.7838], ["Al", 0.3049, 0.0273, 0.7934], ["Y", 0.898, 0.1475, 0.7266], ["O", 0.4466, 0.9989, 0.6975], ["O", 0.1479, 0.8586, 0.6354], ["O", 0.5805, 0.2898, 0.6959], ["Y", 0.6701, 0.8021, 0.7705], ["N", 0.0799, 0.2556, 0.8257], ["O", 0.8416, 0.6633, 0.959], ["O", 0.9341, 0.9584, 0.8378], ["Y", 0.8374, 0.7327, 0.9129], ["Y", 0.0663, 0.9306, 0.7426], ["O", 0.3854, 0.6901, 0.9638], ["O", 0.4827, 0.9854, 0.636], ["Al", 0.1619, 0.4989, 0.6471], ["O", 0.2522, 0.6044, 0.8225], ["O", 0.4885, 0.0684, 0.7983], ["O", 0.1042, 0.4325, 0.6809], ["O", 0.8906, 0.1078, 0.8788], ["Y", 0.9662, 0.1418, 0.9332], ["O", 0.9887, 0.5167, 0.9616], ["Al", 0.9459, 0.4227, 0.7588], ["Y", 0.0607, 0.6423, 0.8282], ["Y", 0.8009, 0.579, 0.7753], ["Al", 0.0608, 0.4445, 0.938], ["O", 0.8087, 0.9208, 0.7328], ["N", 0.2046, 0.581, 0.9187], ["O", 0.1789, 0.1656, 0.8729], ["N", 0.809, 0.2465, 0.6946], ["O", 0.09, 0.1139, 0.765], ["O", 0.8664, 0.6632, 0.6366], ["Y", 0.3001, 0.8515, 0.6641], ["Y", 0.1858, 0.2065, 0.6736], ["O", 0.8864, 0.8243, 0.7806], ["Y", 0.4925, 0.2972, 0.9355], ["O", 0.8175, 0.1382, 0.6375], ["O", 0.9859, 0.8725, 0.6846], ["O", 0.9548, 0.9631, 0.6334], ["O", 0.3332, 0.1961, 0.6403], ["Al", 0.7152, 0.1929, 0.9445], ["N", 0.6949, 0.3392, 0.9588], ["N", 0.6266, 0.3974, 0.8078], ["O", 0.0081, 0.4513, 0.8527], ["O", 0.5212, 0.0522, 0.957], ["O", 0.1255, 0.2987, 0.7217], ["O", 0.5072, 0.4789, 0.9608], ["O", 0.8793, 0.2412, 0.7657], ["O", 0.1759, 0.7658, 0.702], ["Al", 0.8532, 0.5003, 0.6509], ["O", 0.3216, 0.1699, 0.9627], ["O", 0.4291, 0.1063, 0.8492], ["O", 0.2676, 0.4659, 0.8671], ["N", 0.684, 0.3499, 0.6393], ["O", 0.2484, 0.3753, 0.7741], ["O", 0.0438, 0.8959, 0.904], ["O", 0.1574, 0.3404, 0.6354], ["Al", 0.5208, 0.0267, 0.8342], ["Y", 0.5219, 0.3898, 0.6599], ["Y", 0.3429, 0.4957, 0.9381], ["Al", 0.4692, 0.5063, 0.7179], ["Al", 0.1641, 0.2241, 0.7964], ["Y", 0.4914, 0.6693, 0.6673], ["O", 0.6052, 0.5749, 0.6911], ["Al", 0.1859, 0.4771, 0.7143], ["Y", 0.8322, 0.2779, 0.8766], ["O", 0.9121, 0.3137, 0.9202], ["O", 0.6417, 0.1531, 0.9084], ["Y", 0.6574, 0.5734, 0.8434], ["O", 0.1461, 0.8966, 0.8121], ["O", 0.3523, 0.0672, 0.911], ["O", 0.9315, 0.7034, 0.7348], ["Al", 0.9655, 0.8545, 0.8141], ["Al", 0.2247, 0.2561, 0.7436], ["N", 0.3778, 0.6167, 0.7148], ["Y", 0.6191, 0.1446, 0.6666], ["Al", 0.9902, 0.8353, 0.6494], ["O", 0.5213, 0.5521, 0.6335], ["N", 0.134, 0.3408, 0.9563], ["Y", 0.7159, 0.9093, 0.8557], ["N", 0.3205, 0.1989, 0.801]]}, "definitions": "The barrier for holes is the channel's valence edge less the insulator's, and that for electrons is the insulator's conduction edge less the channel's. By our own rule, the glass's valence edge passes over one filled level for every 20 anions, which in oxides usually puts it 0.2 to 0.7 eV under the highest, and with nitrogen can put it further. Its conduction edge passes over up to as many empty levels that are spread over fewer than ten atoms.", "run_times": ["r²SCAN and HSE06 on the channel's crystal (4 atoms): 11 s on 16 vCPUs (Intel Xeon).", "melt, quench and vibrations of the glass with PET-MAD, 6 runs (109 atoms): 2,263 to 2,664 s each on 4 vCPUs (AMD EPYC).", "r²SCAN relaxation of the glass in the DFT code, 6 runs (109 atoms): 154 to 628 s each on 16 vCPUs (AMD EPYC, Intel Xeon).", "levels of the glass in the DFT code, once with HSE06 and twice with dielectric-dependent PBE0, 6 runs (109 atoms): 159 to 283 s each on 16 vCPUs (AMD EPYC).", "melt and quench of the insulator on the channel with PET-MAD, 10 runs (294 atoms): 724 to 4,471 s each on 16 vCPUs (AMD EPYC, Intel Xeon).", "r²SCAN relaxation of the stack in the DFT code, 10 runs (384 atoms): 407 to 1,516 s each on 16 vCPUs (AMD EPYC, Intel Xeon)."]}